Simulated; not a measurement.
{"material": "amorphous SiO₂/largely crystalline HfO₂ with an oxide layer of 50% Bi and 50% Zr", "family": "dipole layers between amorphous silica and largely crystalline hafnia", "design": {"dopant": "Bi", "codopant": "Zr", "share": 50}, "added_cations_1e14_per_cm2": {"Bi": 3.63, "Zr": 3.63}, "method": "Learned potentials made this structure. NEP89 quenched the two films, and PET-MAD relaxed them, and then, with every mass set to 25 u, melted the middle of the stack at 5000 K, held it at 3200 K for 4.5 ps, cooled it to 1400 K in 9 ps and then to 100 K, and relaxed it. r²SCAN at 500 eV (PAW, Γ point, dipole correction) then relaxed it for up to 12 steps, towards 0.12 eV/Å. Atoms tagged 0 stayed where the potentials put them, and those tagged 2 moved as one body. The undoped stacks' and crystalline oxides' values were calculated beforehand in the DFT code, with the same PAW files. A threshold shift is the vacuum step of a blank, which is the same stack with a layer of HfO₂, less this stack's.", "check_against_measurements": "This method missed its check: for six elements, differences between mean shifts were 0.32 V off, where 0.25 was allowed and predicting no change gives 0.44. That supports a large change's direction, and not its size. The other quantities are unchecked. No measured shift was compared for Bi. No measured shift was compared for Zr.", "limits": "There is no silicon channel, gate metal or fixed charge, and the layer was put at the interface by hand. The potentials have no explicit long-range electrostatics. PET-MAD's energies favour large dipoles more than r²SCAN's do, so it probably exaggerates differences between layers. The slab's free faces can set its gap. The melt's height is fixed by an assumed volume for each oxide, which the added thickness mostly repeats.", "note": "This is one small glass. Its step scatters from glass to glass by 0.6 to 1.2 V, depending on the layer, so only the mean of many is a prediction. A state's shares are as the DFT code divides it among the atoms, and another division would give other shares.", "zero_of_the_shifts": "The blank only adds HfO₂ to HfO₂, which should shift nothing, yet its vacuum step lies 0.26 ± 0.05 V from that of the stack with no layer, for an unknown cause. So the zero of these shifts is unsure by about that much, and those from the blank were mostly more negative than the measured ones.", "threshold_shift_of_all_cells_V": {"mean": -0.333, "standard_error": 0.068, "cells": 127, "mean_from_the_stack_with_no_layer": -0.069}, "r2SCAN": {"vacuum_step_hafnia_less_silica_eV": -1.551, "slab_gap_eV": 3.967, "highest_filled_state_shares": {"Si": 0.0, "O": 0.84, "Hf": 0.03, "Zr": 0.01, "Bi": 0.11}, "lowest_empty_state_shares": {"Si": 0.0, "O": 0.47, "Hf": 0.1, "Zr": 0.06, "Bi": 0.36}, "threshold_shift_V": -0.244, "largest_force_left_eV_per_angstrom": 0.037, "dopants": {"Bi": {"effective_coordination_number": 3.68, "oxygen_bond_angstrom": 2.205, "share_of_its_oxygens_on_Si": 0.15, "share_of_its_oxygens_on_Hf": 0.69}, "Zr": {"effective_coordination_number": 5.51, "oxygen_bond_angstrom": 2.09, "share_of_its_oxygens_on_Si": 0.18, "share_of_its_oxygens_on_Hf": 0.68}}, "Si_O_Si_bridges": 44, "oxygens_on_one_Si": 8, "O_O_bonds": 0}, "structure_from_the_learned_potentials": {"cell_angstrom": [10.5, 10.5, 29.0], "elements": "Si O O Si O O Si O O O O O O O O O O O Si Si O Si O O O O Si Si O O Si O O Si Si O Si O Si Si O O O O Si Si O O O O O O O Si Si O O O Si Si Si O O Si O O O Si O O O Si O O O O Hf O O O O Hf O O O O Hf O O O O O O Hf O Hf O O Hf O O O O Hf Hf Hf Hf Hf O Hf Hf Hf Hf O Hf Hf Hf O Hf O O O O Hf O Hf O O O O O O O O O O Hf O O Hf O Hf O O Zr O O Bi Bi Zr O Bi Zr O O Zr O O O O Bi O O O O O", "tags": "0010011010001101100100001001101110110010011110000110110111001001011101011112112111121122221212222122122211212111212211221112211122121222112221121111111111111111111111", "positions_angstrom": [[9.808, 4.388, 5.862], [6.827, 3.411, 7.656], [9.856, 6.853, 11.96], [0.954, 9.727, 6.31], [6.502, 7.398, 5.314], [4.744, 6.758, 9.864], [2.997, 4.498, 9.014], [2.878, 5.903, 8.218], [8.586, 7.414, 9.662], [0.759, 0.532, 5.324], [5.803, 4.938, 5.866], [9.678, 7.114, 7.318], [3.289, 3.901, 14.012], [4.418, 0.456, 11.305], [9.866, 4.404, 7.477], [3.046, 8.416, 8.926], [9.584, 1.125, 11.922], [4.779, 7.23, 7.151], [6.358, 0.833, 6.298], [8.351, 0.659, 12.923], [8.28, 4.0, 5.468], [10.03, 7.358, 5.754], [0.396, 3.266, 5.37], [7.738, 0.859, 7.196], [6.2, 4.394, 10.116], [0.888, 8.255, 5.628], [6.811, 3.658, 6.06], [9.981, 6.914, 10.366], [2.06, 9.959, 10.863], [4.859, 0.7, 7.014], [0.093, 4.131, 8.905], [2.71, 7.445, 11.362], [5.645, 2.72, 12.069], [3.263, 0.778, 7.448], [5.812, 3.311, 8.942], [3.106, 4.87, 10.617], [3.914, 7.117, 8.494], [10.159, 9.804, 7.332], [5.779, 1.324, 11.232], [6.037, 6.415, 6.509], [4.265, 3.652, 8.475], [7.979, 2.821, 10.914], [5.892, 1.818, 9.643], [1.64, 3.765, 8.646], [3.853, 6.243, 11.152], [0.844, 1.93, 6.174], [7.196, 6.24, 7.668], [6.655, 10.052, 5.317], [10.175, 5.834, 5.188], [2.301, 2.038, 11.476], [10.402, 5.472, 9.783], [2.39, 1.992, 6.738], [0.587, 8.019, 9.932], [2.952, 0.822, 10.655], [7.415, 8.677, 5.711], [8.281, 1.698, 14.173], [10.228, 2.9, 9.884], [3.127, 0.994, 9.048], [9.21, 0.554, 7.843], [8.287, 7.394, 8.086], [9.2, 1.859, 10.524], [6.299, 2.237, 5.453], [8.869, 8.301, 5.066], [2.09, 8.474, 10.234], [10.222, 1.77, 7.374], [7.318, 4.629, 12.701], [7.004, 0.515, 11.945], [6.791, 3.753, 11.502], [7.6, 8.695, 7.353], [8.988, 0.66, 9.437], [2.43, 9.941, 6.978], [10.281, 6.237, 13.423], [7.729, 2.876, 18.153], [7.952, 8.35, 18.145], [7.959, 5.43, 18.262], [6.243, 9.041, 23.922], [7.57, 4.688, 14.67], [4.802, 0.447, 18.077], [2.745, 9.043, 23.924], [0.886, 4.979, 18.234], [6.332, 5.506, 20.279], [9.65, 9.64, 18.428], [6.222, 0.209, 20.231], [4.49, 6.638, 21.92], [4.697, 2.982, 17.943], [10.091, 7.87, 19.348], [4.488, 2.64, 23.496], [9.742, 6.602, 23.881], [0.992, 9.362, 22.111], [2.742, 3.788, 23.934], [3.577, 7.699, 14.692], [6.239, 1.347, 23.867], [2.607, 2.726, 19.51], [2.742, 10.478, 22.39], [0.984, 1.392, 21.911], [6.244, 10.478, 22.394], [4.488, 1.387, 21.91], [9.612, 10.044, 16.332], [9.743, 10.482, 22.397], [9.743, 9.045, 23.929], [0.534, 4.8, 13.186], [4.493, 9.36, 22.105], [7.992, 1.391, 21.915], [4.494, 7.894, 23.5], [1.092, 1.417, 19.816], [7.995, 1.677, 19.845], [0.989, 2.64, 23.501], [4.403, 1.576, 19.744], [6.237, 3.789, 23.924], [0.996, 6.394, 19.818], [8.055, 6.849, 19.707], [9.531, 4.001, 17.966], [7.995, 7.894, 23.501], [4.773, 8.143, 17.885], [6.24, 5.228, 22.4], [2.74, 5.229, 22.406], [4.423, 6.881, 19.748], [6.156, 2.772, 20.101], [0.992, 7.896, 23.506], [9.74, 1.349, 23.871], [2.765, 5.415, 20.306], [2.546, 7.624, 19.202], [0.936, 0.182, 18.213], [9.742, 5.232, 22.407], [7.995, 6.64, 21.919], [1.072, 1.104, 16.193], [6.207, 7.99, 19.953], [2.4, 2.497, 16.777], [7.993, 4.114, 22.114], [7.996, 9.363, 22.108], [9.655, 5.507, 20.287], [2.742, 6.601, 23.877], [9.698, 0.182, 20.246], [2.738, 1.347, 23.862], [0.991, 4.115, 22.119], [6.245, 6.598, 23.871], [6.243, 4.233, 18.701], [10.029, 2.15, 16.985], [4.487, 4.111, 22.109], [7.99, 2.642, 23.501], [9.739, 3.791, 23.933], [6.245, 9.479, 18.535], [2.805, 0.317, 20.314], [0.988, 6.643, 21.923], [2.87, 4.193, 17.912], [7.978, 0.385, 18.312], [0.751, 7.334, 14.176], [8.082, 8.881, 15.35], [2.099, 8.884, 13.75], [8.105, 1.714, 16.221], [4.53, 6.034, 12.559], [4.733, 1.612, 16.196], [4.112, 5.675, 14.539], [8.803, 3.981, 16.063], [4.571, 5.405, 18.421], [1.741, 3.173, 13.092], [6.441, 2.856, 15.778], [2.115, 9.897, 15.648], [9.863, 2.69, 19.602], [8.64, 9.687, 13.522], [2.885, 7.894, 16.92], [3.031, 5.59, 16.372], [8.933, 6.131, 14.335], [5.955, 5.629, 15.23], [6.763, 10.483, 16.071], [1.108, 1.801, 14.329]]}, "structure_after_r2SCAN": {"cell_angstrom": [10.5, 10.5, 29.0], "elements": "Si O O Si O O Si O O O O O O O O O O O Si Si O Si O O O O Si Si O O Si O O Si Si O Si O Si Si O O O O Si Si O O O O O O O Si Si O O O Si Si Si O O Si O O O Si O O O Si O O O O Hf O O O O Hf O O O O Hf O O O O O O Hf O Hf O O Hf O O O O Hf Hf Hf Hf Hf O Hf Hf Hf Hf O Hf Hf Hf O Hf O O O O Hf O Hf O O O O O O O O O O Hf O O Hf O Hf O O Zr O O Bi Bi Zr O Bi Zr O O Zr O O O O Bi O O O O O", "tags": "0010011010001101100100001001101110110010011110000110110111001001011101011112112111121122221212222122122211212111212211221112211122121222112221121111111111111111111111", "positions_angstrom": [[9.808, 4.388, 5.862], [6.827, 3.411, 7.656], [9.86, 6.87, 11.94], [0.954, 9.727, 6.31], [6.502, 7.398, 5.314], [4.757, 6.744, 9.844], [2.993, 4.494, 9.007], [2.878, 5.903, 8.218], [8.577, 7.411, 9.662], [0.759, 0.532, 5.324], [5.803, 4.938, 5.866], [9.678, 7.114, 7.318], [3.36, 3.875, 13.944], [4.42, 0.369, 11.256], [9.866, 4.404, 7.477], [3.058, 8.423, 8.906], [9.629, 0.994, 11.833], [4.779, 7.23, 7.151], [6.358, 0.833, 6.298], [8.373, 0.422, 12.73], [8.28, 4.0, 5.468], [10.03, 7.358, 5.754], [0.396, 3.266, 5.37], [7.738, 0.859, 7.196], [6.205, 4.33, 10.141], [0.888, 8.255, 5.628], [6.811, 3.658, 6.06], [9.972, 6.906, 10.35], [2.034, 9.948, 10.814], [4.859, 0.7, 7.014], [0.087, 4.122, 8.902], [2.708, 7.428, 11.315], [5.672, 2.586, 12.042], [3.263, 0.778, 7.448], [5.808, 3.293, 8.932], [3.107, 4.861, 10.614], [3.914, 7.117, 8.494], [10.159, 9.804, 7.332], [5.789, 1.226, 11.145], [6.037, 6.415, 6.509], [4.265, 3.652, 8.475], [8.012, 2.765, 10.938], [5.887, 1.781, 9.586], [1.636, 3.764, 8.646], [3.869, 6.236, 11.127], [0.844, 1.93, 6.174], [7.196, 6.24, 7.668], [6.655, 10.052, 5.317], [10.175, 5.834, 5.188], [2.358, 2.044, 11.395], [10.383, 5.452, 9.792], [2.39, 1.992, 6.738], [0.586, 7.992, 9.884], [2.962, 0.788, 10.622], [7.415, 8.677, 5.711], [8.268, 1.387, 14.02], [10.236, 2.881, 9.876], [3.139, 0.988, 9.033], [9.21, 0.554, 7.843], [8.287, 7.394, 8.086], [9.226, 1.818, 10.503], [6.299, 2.237, 5.453], [8.869, 8.301, 5.066], [2.079, 8.46, 10.189], [10.222, 1.77, 7.374], [7.284, 4.548, 12.716], [7.022, 0.37, 11.759], [6.795, 3.658, 11.511], [7.6, 8.695, 7.353], [8.975, 0.635, 9.421], [2.43, 9.941, 6.978], [10.299, 6.258, 13.395], [7.798, 2.766, 17.885], [7.967, 8.232, 17.778], [7.978, 5.315, 17.861], [6.274, 8.862, 23.549], [7.585, 4.655, 14.657], [4.787, 0.357, 17.722], [2.776, 8.865, 23.551], [0.91, 4.857, 17.917], [6.398, 5.356, 19.922], [9.683, 9.492, 18.056], [6.255, 0.052, 19.851], [4.52, 6.459, 21.547], [4.708, 2.888, 17.627], [10.113, 7.7, 18.94], [4.519, 2.462, 23.123], [9.772, 6.423, 23.508], [1.022, 9.184, 21.738], [2.772, 3.61, 23.56], [3.589, 7.688, 14.566], [6.27, 1.169, 23.494], [2.624, 2.563, 19.198], [2.773, 10.299, 22.018], [1.015, 1.214, 21.538], [6.274, 10.3, 22.021], [4.518, 1.209, 21.537], [9.577, 9.895, 15.991], [9.774, 10.304, 22.024], [9.774, 8.867, 23.556], [0.577, 4.849, 13.132], [4.523, 9.182, 21.732], [8.023, 1.213, 21.542], [4.524, 7.716, 23.128], [1.118, 1.238, 19.46], [8.017, 1.533, 19.514], [1.02, 2.462, 23.128], [4.415, 1.449, 19.4], [6.267, 3.61, 23.551], [1.009, 6.266, 19.467], [8.063, 6.713, 19.318], [9.589, 3.879, 17.734], [8.025, 7.716, 23.128], [4.708, 8.072, 17.575], [6.271, 5.05, 22.027], [2.771, 5.051, 22.033], [4.47, 6.789, 19.401], [6.17, 2.63, 19.759], [1.023, 7.718, 23.133], [9.77, 1.171, 23.498], [2.779, 5.202, 19.877], [2.576, 7.533, 19.01], [0.991, -0.012, 17.86], [9.772, 5.053, 22.034], [8.026, 6.462, 21.546], [1.159, 1.095, 15.93], [6.247, 7.851, 19.557], [2.439, 2.456, 16.516], [8.023, 3.936, 21.741], [8.027, 9.184, 21.735], [9.666, 5.334, 19.898], [2.773, 6.423, 23.504], [9.735, -0.001, 19.881], [2.768, 1.168, 23.489], [1.022, 3.937, 21.746], [6.276, 6.42, 23.498], [6.276, 4.096, 18.346], [10.074, 1.967, 16.808], [4.518, 3.933, 21.736], [8.021, 2.464, 23.128], [9.77, 3.613, 23.56], [6.245, 9.386, 18.118], [2.835, 0.153, 19.952], [1.018, 6.464, 21.55], [2.912, 4.148, 17.724], [8.027, 0.275, 17.96], [0.749, 7.364, 14.151], [8.028, 8.7, 15.077], [2.125, 8.842, 13.565], [8.176, 1.548, 16.014], [4.578, 6.036, 12.513], [4.78, 1.546, 15.867], [4.15, 5.666, 14.487], [8.952, 3.789, 15.793], [4.641, 5.313, 18.097], [1.8, 3.237, 12.967], [6.535, 2.804, 15.578], [2.247, 9.946, 15.385], [9.902, 2.539, 19.345], [8.629, 9.411, 13.216], [2.774, 7.906, 16.706], [2.972, 5.627, 16.214], [8.944, 6.139, 14.306], [5.969, 5.596, 15.244], [6.697, 10.316, 15.886], [1.092, 1.834, 14.093]]}, "run_times": ["melt and quench of 2 cells with the learned potential PET-MAD, 64 runs (166 atoms): 2,964 to 5,564 s each on 4 vCPUs (AMD EPYC).", "r²SCAN relaxation, 128 runs (166 atoms): 110 to 725 s each on 16 vCPUs (AMD EPYC, Intel Xeon).", "HSE06 single point, 4 runs (166 atoms): 494 to 808 s each on 16 vCPUs (AMD EPYC, Intel Xeon)."]}